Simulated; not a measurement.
{"formula": "Cu2WSe4", "space_group": "I-42m", "property": "large polarons", "method": {"name": "r²SCAN+rVV10, by Fröhlich's model and Feynman's solution of it, from the band masses, the Born charges and the vibrations at Γ, with the response to a field in r²SCAN", "program": "dft", "known_error": "In our tests on six simple semiconductors and halides, the electrons' coupling lay within 20% of the value that follows from measurements in five (listed by Devreese, arXiv:cond-mat/0004497) and was half of it in CuCl (whose measured phonon we took from memory), and holes, edges of d or f bands and compounds of Pb, Bi or Po weren't tested."}, "notes": ["Spin–orbit coupling is left out. Where an edge is made of the levels of W or Se, other than s levels, it can change that carrier's mass severalfold, and the other values change with the mass.", "Masses are in electron masses, at the polar phonons' energy from each band edge, and α is the Fröhlich coupling. The model leaves out short-range forces, which can trap a carrier whatever its α.", "Here k is in the reciprocal vectors of the cell that is given.", "The remaining notes are on the crystal's structure and ground state.", "r²SCAN+rVV10 puts Cu's and Ag's filled d levels too high, so such a compound's gap is typically 0.6 to 1.1 eV too narrow, and can close."], "caution": "Some of these results are doubtful; see the notes after them.", "values": {"electron_frohlich_coupling": 0.162, "electron_polaron_binding_meV": 4.5, "electron_polaron_mass_m_e": 1.3, "hole_frohlich_coupling": 0.122, "hole_polaron_binding_meV": 3.4, "hole_polaron_mass_m_e": 0.98, "mean_longitudinal_polar_phonon_meV": 28}, "structure": {"cell": {"a": 5.517, "c": 10.797}, "sites": [["Cu", "4c", 0, 0.5, 0], ["W", "2a", 0, 0, 0], ["Se", "8i", 0.2433, 0.2433, 0.1305]], "relaxed_in": "r²SCAN+rVV10", "starting_structure": "a calculated one from the Materials Project"}, "ground_state": {"method": "r²SCAN+rVV10", "program": "dft", "energy_above_hull_meV_per_atom": 6, "magnetic_order": "none"}, "notes_on_the_results": {"notes": ["ε∞ is 7.29 and ε₀ is 7.63, and 1/ε∞ − 1/ε₀, as a mean over directions, is 0.00593. The longitudinal polar modes that screen most lie between 11 and 38 meV. One mean stands for them only roughly.", "Electrons, at the zone-boundary point k = (0, 0, 1): the conductivity mass is 1.3, and α uses ⟨√m⟩² = 1.4. Summed over the polar modes, α is 0.16, and with a mean phonon of 28 meV the length √(ħ/2mω) is 9.8 Å. The polaron is bound by 4.5 meV, and its mass is 1.3. With the band's anisotropy, the coupling adds to the polaron's mass, to first order, as α = 0.19 would in a round band. By direction and band, the masses run from about 0.87 to 5.2 or more, so one mass stands for them only roughly. Another valley at Γ, 0.06 eV further from the gap, is left out.", "Holes, at the zone-boundary point k = (0.5, 0.5, 0): the conductivity mass is 0.96, and α uses ⟨√m⟩² = 0.82, over 2 bands. Summed over the polar modes, α is 0.12, and with a mean phonon of 28 meV the length √(ħ/2mω) is 12.9 Å. The polaron is bound by 3.4 meV, and its mass is 0.98. By direction and band, the masses run from about 0.36 to 1.4 or more, so one mass stands for them only roughly. At 0.29 Å⁻¹ from this edge the band is still within 0.04 eV of it, where even the heaviest fitted mass would put it 0.23 eV away. So the band is flatter along that way than the model takes it to be, or has another valley there, and these carriers' values are rough.", "Each band within 0.12 eV of an edge is calculated out to 0.4 Å⁻¹ from it, and interpolated smoothly between the calculated directions. The conductivity mass is from the carriers' mean squared speed in those bands, by Boltzmann's weights. Their kT is set to two fifths of the phonons' energy, so that a parabolic band's current would be carried at that energy.", "For the coupling and the range of masses, a band is taken as a parabola in each direction, which understates α and the polaron's mass where it flattens further out. Where it doesn't reach the phonons' energy, the parabola is fitted where it comes nearest to that, and is rough. In the coupling, a split-off band counts by its Boltzmann factor at 300 K, or is left out if it's over 0.04 eV away and flat in some direction. A polaron's mass is the conductivity mass times the factor that Feynman's whole solution gives for the ellipsoid that best fits its band.", "With so narrow a calculated gap, ε∞ and a light band's mass can be far off, and the polarons' values with them."]}, "run_times": {"this_property": ["r²SCAN+rVV10 finite-difference Γ-point phonons with their ground state (7 atoms, 5×5×5 k-mesh): 2.0 min on 4 vCPUs (Intel Xeon Platinum 8488C).", "r²SCAN DFPT permittivity and Born charges with their ground state (7 atoms, 5×5×5 k-mesh, further k-points of its own for the field's response): 23 s on 4 vCPUs (AMD EPYC 9R45).", "r²SCAN+rVV10 single point with band energies, 6 runs (7 atoms, 75 k-points): from 7 s (bands at 3 k-points) to 16 s (bands at 42 k-points) on 4 vCPUs (AMD EPYC), summing to 61 s.", "Together these used 14 vCPU-minutes."]}}